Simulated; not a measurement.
{"formula": "Ba2PtZn3Ga4", "space_group": "P-4m2", "property": "electric field gradients and quadrupole couplings", "method": {"name": "r²SCAN", "program": "dft", "known_error": "These runs use's own PAW data, which differ from the ground state's."}, "notes": ["The gradients are for atoms at rest. Vzz is the tensor's principal value of largest size. A coupling is the size of eQVzz/h, for the isotope's tabulated quadrupole moment Q (Stone, IAEA, INDC(NDS)-0833, 2021). A site's number counts its element's sites in the structure's order.", "Spin–orbit coupling is left out, which can move the gradients at and beside Pt. In our tests it moved some heavy elements' by next to nothing, and Bi's in Bi₂Se₃ by over half.", "We haven't compared a gradient at Pt with measurement, so the known error doesn't cover it."], "values": {"sites": {"Ba": {"Vzz_1e21_V_per_m2": 2.61, "asymmetry": 0.13, "isotope": "137Ba", "quadrupole_coupling_size_MHz": 14.9, "highest_NQR_line_MHz": 7.45}, "Pt": {"Vzz_1e21_V_per_m2": 23.3, "asymmetry": 0.0, "Vzz_axis": "along c"}, "Zn1": {"Vzz_1e21_V_per_m2": -0.05, "asymmetry": 0.0, "isotope": "67Zn", "quadrupole_coupling_size_MHz": 0.144, "highest_NQR_line_MHz": 0.043}, "Zn2": {"Vzz_1e21_V_per_m2": 1.01, "asymmetry": 0.79, "isotope": "67Zn", "quadrupole_coupling_size_MHz": 2.99, "highest_NQR_line_MHz": 0.819}, "Ga1": {"Vzz_1e21_V_per_m2": -6.57, "asymmetry": 0.0, "isotope": "69Ga", "quadrupole_coupling_size_MHz": 27.1, "highest_NQR_line_MHz": 13.6}, "Ga2": {"Vzz_1e21_V_per_m2": -5.82, "asymmetry": 0.0, "isotope": "69Ga", "quadrupole_coupling_size_MHz": 24.1, "highest_NQR_line_MHz": 12.0}, "Ga3": {"Vzz_1e21_V_per_m2": 0.79, "asymmetry": 0.5, "isotope": "69Ga", "quadrupole_coupling_size_MHz": 3.26, "highest_NQR_line_MHz": 1.69}}}, "structure": {"cell": {"a": 4.511, "c": 10.706}, "sites": [["Ba", "2g", 0, 0.5, 0.2463], ["Pt", "1a", 0, 0, 0], ["Zn", "1b", 0.5, 0.5, 0], ["Zn", "2g", 0, 0.5, 0.6292], ["Ga", "1c", 0.5, 0.5, 0.5], ["Ga", "1d", 0, 0, 0.5], ["Ga", "2g", 0, 0.5, 0.8863]], "relaxed_in": "r²SCAN", "starting_structure": "a calculated one from the Alexandria database"}, "ground_state": {"method": "r²SCAN", "program": "dft", "energy_above_hull_meV_per_atom": 59, "magnetic_order": "none"}, "notes_on_the_results": {"notes": ["By Löwdin's projections in the DFT code, Pt's d orbitals hold 9.08 electrons, and dxy + dx²−y² − (dxz + dyz)/2 − dz² is −0.05, with z along the axis of Vzz. These counts move charge from anions to cations, so they compare only between sites with like neighbours, and to about 0.03 electron. A positive imbalance makes Vzz more positive, but uneven p orbitals, which aren't counted, often outweigh it.", "The gradient at Pt is what is left of large parts that cancel.", "At Ba, Zn1, Zn2, Ga1, Ga2 and Ga3, a coarser mesh of k-points may change the gradient by up to a quarter, or by 0.04 × 10²¹ V/m² where it is small."]}, "run_times": {"this_property": ["r²SCAN single point with electric field gradients (10 atoms, 1,800 k-points): 62 s on 4 vCPUs (Intel Xeon).", "r²SCAN single point with electric field gradients on a coarser k-mesh as a check (10 atoms, 800 k-points): 88 s on 4 vCPUs (Intel Xeon).", "r²SCAN single point (10 atoms, 384 k-points): 46 s on 4 vCPUs (AMD EPYC).", "Together these used 13 vCPU-minutes."]}}